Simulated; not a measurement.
{"formula": "SrZnAl", "space_group": "P-6m2", "property": "plasma frequency and Fermi velocity", "method": {"name": "r²SCAN", "program": "The DFT code and BoltzTraP2 26.3.1", "known_error": "In our tests on 28 metals, its plasma frequencies missed the measured ones by 13% in the median and were mostly too high, most of all in the magnets Fe and FeSn, at 1.7 and 2.6 times the measured."}, "notes": ["BoltzTraP2 interpolated the bands from 216 irreducible k-points. The sums over the Fermi surface are at 300 K, without spin–orbit coupling. The plasma frequency is Drude's, unscreened. All electrons are taken to have one mean free path λ, which isn't calculated. Correlations that make electrons heavier are left out."], "structure": {"cell": {"a": 4.623, "c": 4.167}, "sites": [["Sr", "1a", 0, 0, 0], ["Zn", "1d", "1/3", "2/3", 0.5], ["Al", "1f", "2/3", "1/3", 0.5]], "relaxed_in": "r²SCAN", "starting_structure": "a calculated one from the Alexandria database"}, "values": {"plasma_frequency_eV": 4.66, "rms_fermi_velocity_1e5_m_per_s": 5.96, "resistivity_times_mean_free_path_1e-16_ohm_m2": 15.1, "lowest_plasma_frequency_eV": 3.94, "highest_plasma_frequency_eV": 5.83, "resistivity_times_mean_free_path_along_best_axis_1e-16_ohm_m2": 9.86, "resistivity_times_mean_free_path_along_worst_axis_1e-16_ohm_m2": 20.5}, "ground_state": {"method": "r²SCAN", "program": "dft", "energy_above_hull_meV_per_atom": 42, "magnetic_order": "none"}, "notes_on_the_results": {"notes": ["The plasma frequency is 3.94 eV in the ab plane and 5.83 along c, with a root mean square of 4.66. On their own k-mesh, these sums have 0.60 states per eV and atom at the Fermi level.", "The resistivity times λ is 20.5 × 10⁻¹⁶ Ω m² in the ab plane and 9.86 along c, with a harmonic mean of 15.1.", "The remaining notes are on the crystal's structure and ground state.", "Another structure of this formula, one from Alexandria in space group C2/m, lies 26 meV per atom below the crystal."]}, "run_times": {"this_property": ["r²SCAN single point with band energies, 3 runs (3 atoms, 810 k-points): from 9 s (bands at 84 k-points) to 14 s (bands at 320 k-points) on 4 vCPUs (Intel Xeon), summing to 36 s.", "BoltzTraP2, band interpolation and Boltzmann transport, 2 runs (3 atoms, 4 bands): 9 s (84 irreducible k-points) and 12 s (216 irreducible k-points) on 4 vCPUs (AMD EPYC).", "Together these used 3.8 vCPU-minutes."]}}